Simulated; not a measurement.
{"film": "amorphous In–Ga–Zn oxide (In:Ga:Zn = 4:1:1)", "defect": "one added H", "method": "Plane-wave PAW DFT in VASP 6.6.1, with the potentials In_d, Ga_d_GW, Zn, O and H, at 450 eV, in a periodic amorphous cell of about 72 metal atoms, made self-consistent at the one k-point (¼, ¼, ¼). Each run begins with a rough one in PBEsol, which in a charged cell gives a BRMIX warning, as it starts from neutral atoms. Every run is a single point at a structure that r²SCAN relaxed in our DFT code, in a cell that a learned potential had quenched. A defect's structure is a minimum from a search about one site. It needn't be the lowest there, nor its charge the stable one. The cell has one defect for about 100 O, and a uniform background cancels any charge. Its O are matched to the perfect film's by the least movement, which also names any vacant site, and a distance from the defect is from the nearest of that site and its H. r²SCAN and LAK are meta-GGAs, and HSE06 is a screened hybrid. A shift is a core electron's binding energy, as XPS sees it, less its element's mean in the perfect cell. An initial-state shift has no hole, and is that of the depth of r²SCAN's 1s level, for the metals too. A shift with the hole comes from the cost in total energy of taking an electron from one atom's O 1s, In 3d, Ga 2p or Zn 2p shell and out of the cell, while the valence electrons relax, without spin, and the atoms and the other core electrons are held. That cost less the 1s level's depth is set against its mean over eight O, or two atoms of that metal, drawn at random from the perfect cell, and the difference is added to the initial-state shift. A defect's cell is aligned with the perfect one on the levels of the half of the atoms that lie furthest from the defect. The atoms described are any hydroxyl's O, the nearest metal to any H on metal and, where electrons are trapped, the nearby metal or pair of metals whose spheres gain most s electrons in r²SCAN. Beside an H, those must also match the metals that hold the electrons in our DFT code. If that leaves no O or no metal, the most changed one is added, which is that within 4 Å whose 1s level the defect moves most, up or down. In, Ga and Zn count as bonded to O within 2.65, 2.35 and 2.5 Å, and to H within 2.45, 2.2 and 2.25, and H to O within 1.3.", "film's_making": "The film is modelled by 7 cubic, periodic and stoichiometric cells of 174 atoms, with no surface and no hydrogen of their own. A learned potential cooled each from a melt, at 10 K/ps from 1,900 to 700 K, at no pressure. 1 more of this film's cells was dropped for beginning to crystallise. r²SCAN relaxed the cells to zero pressure, though a cube keeps a shear stress of about 1 GPa, and aged them: it put a vacancy (neutral, and +2) or a proton at each O, or a hydride beside each metal atom, relaxed, undid that and relaxed again, and kept any form that was over 0.04 eV lower with no O–O or metal–metal bond. A wider search can still find lower ones. A sputtered or ALD film isn't made so, and its structure may differ.", "known_errors": "An initial-state shift can have the wrong sign beside a defect: in our first 450 or so defects, r²SCAN's hole added 0.4 to 1.0 eV at a hydroxyl, and took 0.3 to 1.0 eV from a metal with trapped electrons, 0.2 ± 0.1 from a hydride's metal and 0.1 ± 0.2 from an O beside a vacancy. Beside a charged defect that was alone, with no free carriers, the shifts would be roughly 0.2 eV higher for each positive charge and lower for each negative one, which can be 100% of them, and that isn't added. The few drawn atoms leave the zero of the shifts with a hole unsure by about 0.04 eV, or 8% of a shift of 0.5 eV. In five defects' cells, a cutoff of 600 eV or four k-points moved r²SCAN's shifts by at most 0.01 eV, or 2% of their mean size. Between gases, such shifts were within about 5% of those of PySCF with all electrons, though each metal had only two or three gases. No larger cell was tried, and no second code has repeated a film.", "lab_check": "Against hydroxyls' measured O 1s shifts in eight crystalline hydroxides and oxyhydroxides, r²SCAN's were 14% (0.16 eV) off on average, mostly too small, which passes our bar of 25%. LAK's and HSE06's were 12% off. In amorphous InGaZnO₄, ZnGa₂O₄ and ZnAl₂O₄, seven separations of O 1s from a metal's line, less the same in that metal's own oxide, were 92% (0.23 eV) off in r²SCAN, which misses that bar, though the sources themselves scatter by 0.1 to 0.3 eV. The shifts of metal–metal bonds in GaSe and InSe had the right sign and were 33% too small, but are too few for a test. No shift at a vacancy or a hydride was checked.", "series": "XPS shifts: added H atoms in amorphous In–Ga–Zn oxide (In:Ga:Zn = 4:1:1)", "cell": {"name": "cell 1, site 98", "atoms_with_no_defect": "In48 Ga12 Zn12 O102", "side_Å": 13.16, "film's_density_g/cm³": 6.37}, "charge": "−1", "hydrogen_is": "H on metal", "atoms_within_4_Å_of_the_defect_or_described_below,_by_their_numbers_in_this_cell,_xyz_in_Å": "H 174: 0.00 0.00 0.00; In 12: -0.05 -1.75 0.45; In 0: 1.02 1.58 -0.73; In 7: -2.23 0.75 0.48; O 117: 1.16 -0.15 -2.12; O 98: -0.95 2.38 -0.04; O 143: 0.93 -0.98 2.20; O 169: -2.07 -1.27 0.97; O 136: -2.17 0.11 -1.61; O 106: 1.39 2.10 1.25; In 35: -0.75 0.25 -3.09; O 124: -1.56 1.24 2.56; O 119: 0.28 -3.05 -1.22; O 154: -0.13 2.26 -2.55; In 20: -0.32 -0.14 3.54; In 23: -0.38 2.98 1.92; O 93: 2.99 1.96 -1.34; O 149: 0.39 -3.57 1.44; In 22: 1.26 -2.20 -2.98", "about_this_form": ["This form is a minimum in r²SCAN, but not in HSE06. Relaxing it in HSE06 in our DFT code led to another structure, with a move of 0.8 Å. All values here, HSE06's included, are at r²SCAN's structure.", "This form came from a search for H on metal, which usually isn't the lowest at this charge: in r²SCAN a hydroxyl beside a metal–metal bond is often lower.", "The film doesn't go back once this defect is undone, so its changes include a lasting rearrangement."], "atoms": [{"line": "O 1s of atom 93", "is": "the most changed O within 4 Å", "neighbours_(and_how_many_O_each_metal_has)": "Zn at 1.98 Å (4 O), In at 2.10 Å (5 O), Zn at 2.12 Å (5 O), In at 2.26 Å (6 O)", "from_the_defect_Å": 3.82, "in_the_perfect_film": "Zn at 2.04 Å (4 O), In at 2.09 Å (5 O), In at 2.18 Å (5 O), Zn at 2.28 Å (5 O)", "moved_from_there_Å": 0.18, "initial-state_shift_in_r²SCAN_eV": -0.19, "of_which_the_change_from_the_perfect_film_eV": -0.35, "shift_with_the_hole_eV": {"r²SCAN": -0.27, "LAK": -0.29, "HSE06": -0.29}}, {"line": "In 3d of atom 12", "is": "the nearest metal to an H on metal", "neighbours": "O at 2.12, 2.14, 2.15 and 2.15 Å; H at 1.81 Å; nearest metal In at 3.17 Å", "from_the_defect_Å": 1.81, "in_the_perfect_film": "O at 2.13, 2.13, 2.13, 2.15 and 2.17 Å; nearest metal Zn at 3.18 Å", "moved_from_there_Å": 0.23, "initial-state_shift_in_r²SCAN_eV": 0.38, "of_which_the_change_from_the_perfect_film_eV": 0.09, "shift_with_the_hole_eV": {"r²SCAN": 0.17, "LAK": 0.19, "HSE06": 0.18}}], "other_atoms_within_4_Å": {"columns": "the atom (and its neighbours), its distance from the defect in Å, its initial-state shift in r²SCAN, and the change in that from the perfect film, in eV", "rows": ["In 0 (5 O and 1 H, was 5 O) 2.02 0.21 0.14", "In 7 (5 O and 1 H, was 5 O) 2.40 0.28 -0.06", "O 117 (In4, was In3) 2.42 -0.14 -0.22", "O 98 (In4) 2.56 0.04 -0.12", "O 143 (In3) 2.58 -0.22 -0.28", "O 169 (In2Ga) 2.62 0.17 -0.24", "O 136 (In2Ga) 2.70 0.08 -0.07", "O 106 (In3) 2.81 -0.58 -0.12", "In 35 (5 O) 3.19 0.37 -0.16", "O 124 (In4) 3.24 0.68 -0.03", "O 119 (In3Zn) 3.30 0.46 0.06", "O 154 (In3Ga) 3.41 0.04 -0.13", "In 20 (4 O) 3.55 0.57 -0.12", "In 23 (5 O) 3.57 -0.18 -0.04", "O 149 (In3Zn) 3.87 -0.22 -0.07", "In 22 (6 O, was 5 O) 3.91 -0.13 -0.27"]}, "initial-state_shifts_in_r²SCAN_of_the_cell's_102_O": {"mean_change_from_the_perfect_film_of_the_11_within_4_Å_eV": -0.14, "greatest_eV": {"here": 0.85, "at_the_same_sites_in_the_perfect_film": 0.9}, "number_over_+0.8_eV": {"here": 1, "at_the_same_sites_in_the_perfect_film": 1}}, "rough_addition_to_the_shifts_beside_the_defect_if_it_were_alone,_with_no_background_or_free_carriers,_as_a_point_charge_in_the_film's_calculated_static_permittivity_eV": -0.18, "mean_seconds_for_one_hole_on_16_vCPUs,_with_the_last_two_starting_from_r²SCAN's_orbitals": {"the start in PBEsol": 284, "r²SCAN": 514, "LAK": 655, "HSE06": 2812}, "run_times": ["r²SCAN ground state, with core levels and field gradients, in VASP, 2 runs (174 to 175 atoms): 475 to 592 s each on 16 vCPUs (Intel Xeon).", "single points with a core hole in r²SCAN, then LAK, then HSE06, in VASP, 2 runs (175 atoms): 3,777 to 4,756 s each on 16 vCPUs (AMD EPYC).", "LAK ground state, with core levels and field gradients, in VASP (175 atoms): 779 s on 16 vCPUs (Intel Xeon).", "HSE06 ground state, with core levels and field gradients, in VASP (175 atoms): 4,485 s on 16 vCPUs (AMD EPYC)."]}